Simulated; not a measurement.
{"formula": "Y2Mo3O12", "space_group": "Pbcn", "property": "band gap under pressure", "method": {"name": "r²SCAN, from cells of slightly less and more volume with the shape and atoms relaxed, at 0 K", "program": "dft", "known_error": "In our tests of r²SCAN on nine mostly stiff crystals without moments, the gap's dE/d ln V was on average 1.0 eV from the measured one and its dE/dP 7 meV per GPa, though a soft crystal's error per GPa can be many times that."}, "notes": ["The remaining notes are on the crystal's structure and ground state.", "A real form can lie above another if it is made at high pressure or temperature. DFT can also misrank two forms, as r²SCAN puts rutile above anatase, and hcp Co above bcc.", "In a wide-gap oxide of Ti, V, Nb, Ta, Mo or W, the gap in r²SCAN is typically 0 to 15% below the measured edge of absorption, by our tests."], "caution": "The crystal's structure or ground state is in some doubt; see the notes after the results.", "structure": {"cell": {"a": 13.981, "b": 10.019, "c": 10.128}, "sites": [["Y", "8d", 0.118, 0.2492, 0.0327], ["Mo", "4c", 0, 0.974, 0.25], ["Mo", "8d", 0.1434, 0.3924, 0.3838], ["O", "8d", 0.0329, 0.3214, 0.4286], ["O", "8d", 0.0606, 0.1273, 0.865], ["O", "8d", 0.0835, 0.0762, 0.1675], ["O", "8d", 0.1395, 0.4338, 0.9111], ["O", "8d", 0.1645, 0.361, 0.215], ["O", "8d", 0.2353, 0.3212, 0.4802]], "relaxed_in": "r²SCAN", "starting_structure": "a calculated one from the Materials Project"}, "values": {"gap_slope_with_pressure_meV_per_GPa": null, "gap_slope_with_log_volume_eV": null, "least_direct_gap_slope_with_log_volume_eV": null, "hydrostatic_bulk_modulus_GPa": null}, "ground_state": {"method": "r²SCAN", "program": "dft", "energy_above_hull_meV_per_atom": 8, "band_gap_eV": 4.42, "magnetic_order": "none"}, "notes_on_the_results": {"notes": ["Under pressure the structure rearranges, with atoms moving by up to 0.13 Å, so the numbers that follow may be far off, and don't count as results. With 2% less and more volume (steps of 0.02 in ln V), and the shape and atoms relaxed, the pressure changes by +0.47 and −0.68 GPa, which is a bulk modulus of 28.9 GPa. Each 1% of volume changes a by 0.63%, b by 0.19% and c by 0.17%. The r²SCAN gap changes by +33 meV when squeezed and by −37 meV when stretched, so dE/d ln V is −1.74 eV and dE/dP is 60.2 meV per GPa. The least direct gap changes by +46 meV when squeezed and by −45 meV when stretched, so its dE/d ln V is −2.25 eV and its dE/dP is 77.9 meV per GPa.", "The remaining notes are on the crystal's structure and ground state.", "The crystal lies 8 meV per atom above another structure of this formula, one built by analogy with a form of Sm₂Mo₃O₁₂, in space group C2/c."]}, "run_times": {"this_property": ["r²SCAN relaxation in a fixed cell, 8 runs (68 atoms, 36 k-points): from 83 s (3 steps) to 2.9 min (6 steps) on 16 vCPUs (AMD EPYC), summing to 15 min.", "r²SCAN single point with band energies, 3 runs (68 atoms, 8 k-points): from 49 s (bands at 32 k-points) to 99 s (bands at 64 k-points) on 16 vCPUs (AMD EPYC), summing to 3.8 min.", "Together these used 5.1 vCPU-hours."]}}